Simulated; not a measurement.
{"formula": "CdSiAs2", "space_group": "I-42d", "property": "Seebeck coefficient against doping and temperature", "of": {"carriers": "electrons"}, "method": {"name": "Boltzmann equation at a constant relaxation time, on r²SCAN's bands with spin–orbit coupling", "program": "The DFT code and BoltzTraP2 26.3.1", "known_error": "In our only tests with gaps over 1 eV in r²SCAN, on three oxides and TiCoSb, whose gaps reach 2.2 eV, it fell short of all 14 measured coefficients, typically by a third."}, "notes": ["BoltzTraP2 interpolated the bands from 196 k-points that symmetry leaves distinct, and misses further points near the edges by about 2 meV.", "Each mass is that of one parabolic band with as many electrons and the same conductivity or Seebeck coefficient.", "The values without an axis are for grains of all orientations side by side.", "While one sign of carrier conducts, the coefficient depends on how the relaxation time changes with energy, and not on its length. The second set of values has scattering in proportion to the density of states, which in doped crystals missed measurements by more, nearly always falling short, and sometimes had the wrong sign.", "Doping only moves the Fermi level in the static crystal's bands, which is crude at 10²¹ per cm³. Phonon drag and polarons are left out, and whether the crystal can be so doped or so heated isn't calculated."], "caution": "Some of these results are doubtful; see the notes after them.", "structure": {"cell": {"a": 5.918, "c": 10.934}, "sites": [["Cd", "4a", 0, 0, 0], ["Si", "4b", 0, 0, 0.5], ["As", "8d", 0.2905, 0.25, 0.125]], "relaxed_in": "r²SCAN", "starting_structure": "a calculated one from the Materials Project"}, "values": {"net_doping_per_cm3": [1e+18, 1e+19, 1e+20, 1e+21], "seebeck_coefficient_microvolt_per_K": {"300 K": [-181, -57, -62, null], "600 K": [-273, -121, -124, null], "900 K": [-373, -216, -180, null]}, "seebeck_coefficient_with_scattering_by_density_of_states_microvolt_per_K": {"300 K": [-132, -23, 56, null], "600 K": [-209, -52, 67, null], "900 K": [-270, -95, 35, null]}, "seebeck_coefficient_by_axis_microvolt_per_K": {"a": {"300 K": [-181, -58, -63, null], "600 K": [-275, -125, -125, null], "900 K": [-378, -222, -182, null]}, "c": {"300 K": [-180, -55, -58, null], "600 K": [-270, -114, -120, null], "900 K": [-364, -205, -176, null]}}, "conductivity_over_relaxation_time_1e18_per_ohm_m_s": {"300 K": [0.32, 2.6, 12, null], "600 K": [0.28, 2.4, 12, null], "900 K": [0.22, 1.9, 11, null]}, "conductivity_over_relaxation_time_by_axis_1e18_per_ohm_m_s": {"a": {"300 K": [0.3, 2.5, 13, null], "600 K": [0.27, 2.3, 12, null], "900 K": [0.21, 1.9, 11, null]}, "c": {"300 K": [0.35, 2.8, 10, null], "600 K": [0.31, 2.5, 11, null], "900 K": [0.23, 2.0, 11, null]}}, "undoped_seebeck_coefficient_microvolt_per_K": {"600 K": -575, "900 K": -403}, "undoped_seebeck_coefficient_with_scattering_by_density_of_states_microvolt_per_K": {"600 K": -878, "900 K": -583}, "undoped_seebeck_coefficient_by_axis_microvolt_per_K": {"a": {"600 K": -604, "900 K": -412}, "c": {"600 K": -527, "900 K": -388}}, "undoped_conductivity_over_relaxation_time_1e18_per_ohm_m_s": {"600 K": 8.6e-05, "900 K": 0.0057}, "undoped_conductivity_over_relaxation_time_by_axis_1e18_per_ohm_m_s": {"a": {"600 K": 8e-05, "900 K": 0.0055}, "c": {"600 K": 9.7e-05, "900 K": 0.0061}}, "undoped_carriers_of_each_sign_per_cm3": {"600 K": 240000000000000.0, "900 K": 2.1e+16}, "fermi_level_above_the_conduction_band_bottom_eV": {"300 K": [0.03, 0.18, 0.44, null], "600 K": [-0.02, 0.16, 0.4, null], "900 K": [-0.11, 0.09, 0.35, null]}, "conductivity_mass_in_electron_masses": {"300 K": [0.089, 0.11, 0.24, null], "600 K": [0.1, 0.12, 0.24, null], "900 K": [0.13, 0.15, 0.25, null]}, "seebeck_mass_in_electron_masses": {"300 K": [0.081, 0.09, 0.45, null], "600 K": [0.088, 0.11, 0.5, null], "900 K": [0.13, 0.17, 0.58, null]}, "highest_power_factor_over_relaxation_time_1e10_W_per_m_K2_s": {"300 K": 11, "600 K": 40, "900 K": 79}, "doping_at_that_power_factor_per_cm3": {"300 K": 2e+20, "600 K": 3e+20, "900 K": 4e+20}, "seebeck_coefficient_at_that_power_factor_microvolt_per_K": {"300 K": -73, "600 K": -126, "900 K": -157}, "with_a_coefficient_of_at_least_100_microvolt_per_K": {"highest_power_factor_over_relaxation_time_1e10_W_per_m_K2_s": {"300 K": 1.1}, "doping_at_that_power_factor_per_cm3": {"300 K": 2e+18}, "seebeck_coefficient_at_that_power_factor_microvolt_per_K": {"300 K": -138}}, "gap_of_these_bands_eV": 1.05}, "ground_state": {"method": "r²SCAN", "program": "dft", "energy_above_hull_meV_per_atom": 0, "magnetic_order": "none"}, "notes_on_the_results": {"notes": ["The bands have a gap of 1.05 eV, against a gap of 1.09 eV without spin–orbit coupling.", "Within 0.3 eV of their bottom, the conduction bands have minima at Γ (one valley).", "The undoped values hang on the gap, and the coefficient above all on the assumption that electrons and holes have the same relaxation time. At 600 and 900 K they hold only for a perfect crystal, since a real one's defects can outnumber so few carriers. At 600 K the coefficient can be tens of μV/K off, since the sums count no state over 18 kT from the Fermi level. At 300 K the gap is too wide for the sums to give them.", "A null Seebeck coefficient at one doping is where the Fermi level would lie over 0.5 eV beyond the gap, which wasn't calculated.", "The highest power factor is sought among the dopings of 10¹⁷ to 10²¹ per cm³ that give the coefficient the carriers' own sign, and leave the Fermi level within 0.5 eV of the gap. At 300, 600 and 900 K it is still rising at one of those limits. At 300 K its coefficient is under 100 μV/K in size, so the carriers' own conduction of heat would leave a poor thermoelectric.", "The remaining notes are on the crystal's structure and ground state.", "At its size, the gap in r²SCAN is typically 20 to 40% too narrow, by our tests, and can be under half the real one."]}, "run_times": {"this_property": ["r²SCAN+SOC single point with band energies, 4 runs (8 atoms, 75 k-points): from 19 s (bands at 25 k-points) to 36 s (bands at 87 k-points) on 16 vCPUs, summing to 2.0 min.", "BoltzTraP2, band interpolation and Boltzmann transport (8 atoms, 16 bands, 196 irreducible k-points): 13 s on 4 vCPUs (AMD EPYC).", "BoltzTraP2, band interpolation and search for valleys (8 atoms, 16 bands, 196 irreducible k-points): 10 s on 4 vCPUs (AMD EPYC).", "Together these used 34 vCPU-minutes."]}}